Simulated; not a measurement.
{"formula": "K2NaUSe4", "space_group": "P2/m", "property": "magnetic ground state among collinear orders", "method": {"name": "r²SCAN+rVV10", "program": "dft", "known_error": "On compounds of Ce, Yb and the actinides in our tests, it told rightly whether a magnet has a net moment or is an antiferromagnet in 29 of 41, and gave moments to 30 of 43 that have no magnetic order. Its competing phases and elements may have used any of our builds. Put on one zero, their energies agreed within 0.13 meV per atom in nine of ten, but about one magnetic run in fifty ended in another state."}, "notes": ["The moments are spins alone, and a site's is that within a sphere whose radius is about 0.4 of its atom's shortest bond.", "A label such as Se1 counts that element's sites, in the structure's order.", "The values with spin–orbit coupling rest on a further run, with no atom moved and the spins started along c. All the others leave it out. A small change in an actinide's spin doesn't show that the coupling matters little.", "A partly filled 5f shell has several states in r²SCAN, and a calculation can end in one that is up to 0.1 eV per atom above the lowest, with another gap and another ranking of the magnetic orders.", "The moments on uranium are the spins alone, without the orbital moment, which opposes the spin and is usually as large or larger. The real moments on uranium, and their order, may be quite different, or they may vanish.", "r²SCAN puts the filled 5f levels of uranium too high and the empty ones too low, so the real gap may be much wider than r²SCAN's.", "With spin–orbit coupling a gap in r²SCAN+rVV10 is usually too narrow, so it needn't be nearer the real one than the gap without."], "caution": "Some of these results are doubtful; see the notes after them.", "structure": {"cell": {"a": 7.282, "b": 4.275, "c": 7.813, "beta": 107.68}, "sites": [["K", "1a", 0, 0, 0], ["K", "1e", 0.5, 0.5, 0], ["Na", "1f", 0, 0.5, 0.5], ["U", "1g", 0.5, 0, 0.5], ["Se", "2m", 0.2664, 0, 0.7056], ["Se", "2n", 0.2826, 0.5, 0.2971]], "relaxed_in": "r²SCAN+rVV10", "starting_structure": "a calculated one from the Alexandria database"}, "values": {"magnetic_order": "antiferromagnetic", "kind_of_order_is_decided_in_this_method": true, "net_moment_μB_per_formula_unit": 0.0, "site_moments_μB": {"U": [1.33, -1.33], "Se1": [0.08, -0.08]}, "with_spin_orbit": {"sizes_of_spin_moments_μB": {"U": 1.2}}, "without_it_on_the_same_k_points": {"sizes_of_spin_moments_μB": {"U": 1.33}}, "list_of_orders": [{"order": "the ground state's order (spins opposed in all of the U–U pairs at 4.27 Å, none at 7.28 Å and none at 7.81 Å)", "energy_meV_per_magnetic_atom": -8.4}, {"order": "spins opposed in all of the U–U pairs at 4.27 Å, none at 7.28 Å and all at 7.81 Å", "energy_meV_per_magnetic_atom": -8.0}, {"order": "spins opposed in all of the U–U pairs at 4.27 Å, all at 7.28 Å and none at 7.81 Å", "energy_meV_per_magnetic_atom": -6.9}, {"order": "spins opposed in all of the U–U pairs at 4.27 Å, all at 7.28 Å and all at 7.81 Å", "energy_meV_per_magnetic_atom": -6.2}, {"order": "parallel spins", "energy_meV_per_magnetic_atom": 0}]}, "ground_state": {"method": "r²SCAN+rVV10", "program": "dft", "energy_above_hull_meV_per_atom": 17}, "notes_on_the_results": {"notes": ["By their coarse meshes of k-points, the list's energies can be several meV off.", "Spins are opposed in all of the U–U pairs at 4.27 Å. The spins form alternating (010) layers, 4.3 Å apart.", "This is the lowest state found from nine collinear starts. The list's distances and energies, per U, are from rougher runs with fewer k-points, on the structure relaxed from parallel spins. With the full k-points, and relaxed only where that promised a gain, this state lies 7.6 meV per U below parallel spins. Relaxing this order promised next to no gain, so its structure is the one to which the parallel start relaxed. The list leaves out further states, from −2.4 up."]}}